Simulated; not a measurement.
{"property": "capture of carriers at a defect's level", "host": "α-Al₂O₃", "formula": "Al2O3", "space_group": "R-3c", "defect": "Cl on a site of O next to F on a site of O", "symbol": "Cl_O–F_O", "level": "(+1/0)", "method": "Every value is calculated by DFT, and not measured, in our plane-wave PAW DFT code. Each is under its method's name: the screened hybrid HSE06; DD-r²SCAN, which is r²SCAN with a share of 1/ε∞ = 0.322 of unscreened exact exchange; the middle-range hybrid HISS; or plain r²SCAN, whose gap is too narrow. The cell has 190 sites, on r²SCAN's lattice, with one mean-value k-point and smooth cutoffs centred on 510 eV (HSE06 and HISS) and 570 eV (DD-r²SCAN and r²SCAN). Each charge's start came from a search of many sites, shapes and spins in r²SCAN and HSE06, on an earlier build. HSE06 relaxed those starts. To find two states that a downhill path joins, one charge's structure is then given the other charge and relaxed. Each method relaxed both states at those spins, and followed each along the line through the minima, with closed shells kept unpolarised. Lower electronic states were searched for at both minima's structures, and not at the other points. The points take a looser SCF tolerance than the default, which moved a test's energy by under 0.2 meV. Where the carrier leaves its orbital on the defect, the difference of the two curves is extended as a straight line. Levels have Kumagai and Oba's correction (Phys. Rev. B 89, 195205), and count from that method's own band edges. The ions beyond the cell are added, as a second vibration that a point charge displaces, to the relaxation energies, Huang–Rhys factors, light, barriers and cross-sections. Cross-sections follow Alkauskas, Yan and Van de Walle (Phys. Rev. B 90, 075202), on each method's anharmonic curves. All take HSE06's electron–phonon coupling with the bands within 26 meV of the edge, uncorrected for the cell's charge, and a point charge's Sommerfeld factor at HSE06's harmonic mean mass. That analysis is by our own code. There is no spin–orbit coupling, dispersion term, vibrational entropy or narrowing of the gap by vibrations.", "lab_check": {"result": "This kind missed most of the marks that were set before it was compared with measurements. Only its levels passed. The figures are HSE06's, mostly for Si, Ge and GaN, and no gate oxide or silicon nitride was checked.", "levels": "Passed in HSE06 and DD-r²SCAN, and missed in the other two. 55 of 57 were found, and missed by 0.13 eV on average (10% of the gap), and by up to 0.67. DD-r²SCAN's missed by 0.13, HISS's by 0.18 and r²SCAN's by 0.28. Differences within a host missed by 0.14 eV, which is 90% of their mean size, though those over 0.2 eV had the right sign in 93% of pairs. The only three in oxides (Ga₂O₃ and ZnO) were all about 0.4 eV too shallow (34 to 71% of their depth). HSE06's gaps of GaN and AlN are 8% too narrow, and the other hybrids' 5 to 16% too wide. Oxides' gaps may be further off.", "relaxation_energies": "Missed. 20 were too large by 0.17 eV on average (53% of the measured mean), as an offset and not a factor, and the other hybrids' were larger still. In GaN about 0.07 eV of that comes from how the measured ones are defined. Changes within a host were good to 28%, and those over 0.1 eV had the right sign in 96% of pairs. Ten phonon energies were 37% too low, largely as they leave out the ions beyond the cell.", "light": "Missed. All 16 energies were too low, by 0.45 eV on average (17%; DD-r²SCAN's missed by 12% and HISS's by 11%) and by up to 1.3 in ZnO, though changes over 0.2 eV within a host all had the right sign. Ten widths in GaN were within 11% on average, but their order was unreliable.", "cross_sections": "Missed badly. 30 of 44 got a value. The 16 that release under three times their relaxation energy were off by a median factor of 10, and by up to 10⁵. The other 14 were off by a median factor of about 6,000, and by up to 10¹⁰ or more, nearly all too low, as were all 7 at attractive centres.", "barriers": "Missed. The cross-sections' own had a value for only 11, which missed by 0.02 eV on average, or as much as their size. Of the 16 classical barriers on the curves, 8 were under 0.1 eV, and the rest were 0.12 to 2.3 eV. So a high barrier or a small cross-section here doesn't show that the real capture is slow."}, "known_error": "A random sample, of 69 levels of 25 defects, was repeated in HSE06 in a cell about twice as large, at one k-point. In gaps over 2 eV the levels moved by 0.3% of the gap on average, the relaxation energies by 1.5% of their mean and the barriers by 5% of theirs. In narrower gaps those were 1.3%, 7% and 27%, the last mostly in a few cases. Cross-sections typically moved under twofold, but at worst by over 10⁵ (in Ge). By the later, fuller set of those repeats, about one in nine distances between the minima, and one in seven Huang–Rhys factors, moved by 10% or more. Searching 26 crossings in all coordinates changed their barriers by about 20% of their mean, and lowered 5 by over 0.1 eV. In a small cell, VASP's HSE06 repeated 172 sums of the two relaxation energies to 0.3% of their mean in the wider gaps, and to 0.5% in the narrower. In one more it ended in another electronic state, and was 55% higher. A barrier that rests on an extended curve is rough. Searching 61 defects again, with three times the random moves, found a lower state at 7 of their 183 stable charges (4%).", "definitions": "Q is the mass-weighted distance along the straight line from the higher charge's minimum (x = 0) to the lower's (x = 1). A charge's relaxation energy is its energy at the other's structure above its own minimum. Its phonon energy is from the cell's curvature along Q about that minimum, and its Huang–Rhys factor counts the phonons in its relaxation. A barrier on the curves is the least classical energy at which the two states meet, with the carrier at its band's edge. Tunnelling or a crossing off the line can make a real activation energy far lower, and a repulsive centre's field adds to it. Marcus's is (released − λ)²/4λ, for the mean relaxation energy λ, where the two are within twofold. A capture is inverted if it releases more than the final charge's relaxation energy. Light's energies are vertical ones, between the level and that band's edge. They're given where they lie in the gap and both charges keep the carrier on the defect, and don't show that it glows. A width is at half height, for a Gaussian. It takes one vibration along the line for all those in the cell, and so is narrower than they would give wherever soft and stiff ones both take part. A cross-section is for direct capture by many phonons alone, into one final structure, and is the coefficient over √(3kT/m), with the density-of-states mass. It leaves out capture through excited or hydrogen-like states, other vibrations, Auger capture and light, so a real one can be far larger. The carrier is taken to be in its band, though many oxides trap holes by themselves. A host's atom between the sites, with an empty site beside it, has sometimes just swung aside by about 1 Å, with its bonds whole. A small v is a vacancy.", "notes_with_values_in_HSE06_unless_they_name_another_method": ["Some of these results are doubtful; see the notes after them."], "band_gap_eV": {"HSE06": 8.11, "DD-r²SCAN": 10.15, "HISS": 9.45, "r²SCAN": 7.15}, "level_above_valence_band_eV": {"HSE06": 6.29, "DD-r²SCAN": 7.6, "HISS": 7.11, "r²SCAN": 5.58}, "distance_between_the_minima_u½Å": {"HSE06": 7.98, "DD-r²SCAN": 8.04, "HISS": 8.07, "r²SCAN": 7.99}, "longest_move_of_an_atom_Å": {"HSE06": 1.19, "DD-r²SCAN": 1.19, "HISS": 1.2, "r²SCAN": 1.2}, "part_of_each_relaxation_energy_from_ions_beyond_the_cell_eV": 0.39, "states": [{"charge": 1, "net_spin_μB": 1, "structure_in_HSE06": "One Cl lies on a 4-fold site of O, with 4 Al at 2.16 to 2.28 Å, 7 O at 2.66 to 2.75 Å and 1 F at 2.76 Å. One F lies 0.45 Å from a 4-fold site of O, with 2 Al at 1.74 to 1.89 Å. Those two atoms are 2.76 Å apart. Only an atom's twelve nearest neighbours are counted, and others may be as near as the last.", "relaxation_energy_eV": {"HSE06": 2.8, "DD-r²SCAN": 2.93, "HISS": 2.96, "r²SCAN": 2.74}, "phonon_energy_meV": {"HSE06": 41, "DD-r²SCAN": 42, "HISS": 41, "r²SCAN": 41}, "Huang_Rhys_factor": {"HSE06": 63.0, "DD-r²SCAN": 64.0, "HISS": 66.0, "r²SCAN": 62.0}}, {"charge": 0, "net_spin_μB": 0, "structure_in_HSE06": "One Cl lies on a 4-fold site of O, with 4 Al at 2.18 to 2.34 Å, 7 O at 2.65 to 2.79 Å and 1 F at 2.67 Å. One F lies between the sites, with 2 Al at 1.75 to 1.88 Å and 1 O at 2.28 Å. A 4-fold site of O is empty, 2.77 Å from the Cl and 1.08 Å from the F. Those two atoms are 2.67 Å apart. Of the host's other atoms, these have drawn together: Al–Al from 3.50 to 2.63 Å. Of the host's other atoms, these have drawn apart: Al–O from 1.97 to 2.84 Å and Al–O from 1.97 to 2.81 Å. Only an atom's twelve nearest neighbours are counted, and others may be as near as the last.", "relaxation_is_a_rough_one_from_an_extended_curve_in": "r²SCAN", "relaxation_energy_eV": {"HSE06": 1.95, "DD-r²SCAN": 2.15, "HISS": 2.22, "r²SCAN": 1.91}, "phonon_energy_meV": {"HSE06": 40, "DD-r²SCAN": 41, "HISS": 41, "r²SCAN": 40}, "Huang_Rhys_factor": {"HSE06": 42.0, "DD-r²SCAN": 46.0, "HISS": 48.0, "r²SCAN": 41.0}}], "electron_capture": {"reaction": "Cl_O–F_O(+1) + e⁻ → Cl_O–F_O(0)", "centre": "attractive", "energy_released_eV": {"HSE06": 1.83, "DD-r²SCAN": 2.55, "HISS": 2.34, "r²SCAN": 1.57}, "barrier_rests_on_an_extended_curve_in": "r²SCAN", "barrier_on_the_curves_eV": {"HSE06": 0.01, "HISS": 0.01, "r²SCAN": 0.07}, "Marcus's_barrier_eV": {"HSE06": 0.03, "DD-r²SCAN": 0.0, "HISS": 0.01, "r²SCAN": 0.06}, "emitted_light_eV": {"DD-r²SCAN": 0.4, "HISS": 0.12}, "absorbed_light_that_frees_the_carrier_eV": {"HSE06": 4.62, "DD-r²SCAN": 5.48, "HISS": 5.29, "r²SCAN": 4.32}, "doubts_on_the_cross_section": "A value over 1.1e-13 cm² passes what s-wave scattering allows at 300 K, so it only shows that the capture is very fast.", "direct_multiphonon_cross_section_at_300_K_cm²": {"HSE06": 1.5e-12, "DD-r²SCAN": 7.6e-13, "HISS": 1.7e-12, "r²SCAN": 7.5e-13}, "its_range_among_the_hybrids_in_decades": 0.3, "in_HSE06": {"coupling_eV_per_u½Å": 0.091, "coupling_taken_at": "Cl_O–F_O(0)", "Sommerfeld_factor_at_300_K": 10.0, "coefficient_at_300_K_cm³_per_s": 2.7e-05, "cross_section_cm²": {"150 K": 1.3e-12, "450 K": 1.5e-12}, "its_activation_energy_near_300_K_eV": 0.0}}, "hole_capture": {"reaction": "Cl_O–F_O(0) + h⁺ → Cl_O–F_O(+1)", "centre": "neutral", "energy_released_eV": {"HSE06": 6.29, "DD-r²SCAN": 7.6, "HISS": 7.11, "r²SCAN": 5.58}, "barrier_on_the_curves_eV": {"HSE06": "over 2.5", "DD-r²SCAN": "over 2.5", "HISS": "over 2.5"}, "Marcus's_barrier_eV": {"HSE06": 1.61, "DD-r²SCAN": "over 2.5", "HISS": 1.98, "r²SCAN": 1.14}, "emitted_light_eV": {"HSE06": 3.49, "DD-r²SCAN": 4.67, "HISS": 4.15, "r²SCAN": 2.83}, "its_width_at_0_K_eV": {"HSE06": 0.65, "DD-r²SCAN": 0.66, "HISS": 0.66, "r²SCAN": 0.65}, "absorbed_light_that_frees_the_carrier_eV": {"DD-r²SCAN": 9.75, "HISS": 9.33}, "direct_multiphonon_cross_section_at_300_K_cm²": {"HSE06": "under 1e-24", "DD-r²SCAN": "under 1e-24", "HISS": "under 1e-24", "r²SCAN": "under 1e-24"}, "in_HSE06": {"coupling_eV_per_u½Å": 0.0001, "coupling_taken_at": "Cl_O–F_O(+1)", "Sommerfeld_factor_at_300_K": 1.0}}, "agreement_between_methods": {"the_level_lies": {"in the gap's upper half": "HSE06, DD-r²SCAN, HISS and r²SCAN"}, "the_lower_barrier_on_the_curves_is": {"the electron's": "HSE06, DD-r²SCAN, HISS and r²SCAN"}, "the_electron's_capture_is": {"not inverted": "HSE06 and r²SCAN", "inverted": "DD-r²SCAN and HISS"}, "the_hole's_capture_is": {"inverted": "HSE06, DD-r²SCAN, HISS and r²SCAN"}, "range_of_λ_among_the_hybrids_as_percent_of_its_mean": 8}, "atoms_in_HSE06": {"orbital_that_takes_the_carrier": "By Löwdin's projections at x = 0.5 and one k-point, which can make like atoms differ, it has 25% on Al4 (mostly p), 14% on Al7 (mostly p), 12% on Al2 (mostly p), 8% on O4 (mostly p), 8% on F1 (mostly s) and 5% on O5 (mostly p), and 4% on the half of the atoms that is furthest from the defect.", "bonds_and_near_distances_that_change_most_Å_from_+1_to_0": ["Al2–F1 1.893 → 2.909", "Al4–O3 1.908 → 2.807", "Al4–O2 2.038 → 2.839", "Al4–F1 2.294 → 1.881", "Al8–O2 2.046 → 1.850", "Al7–O4 1.995 → 2.155"], "columns": "atom | place at x = 0, in Å from the defect's middle | move to x = 1, in Å | moments at x = 0 and 1, in μB | Bader charges likewise", "nearest_atoms": ["Cl1 | 1.13 -0.77 0.19 | -0.01 -0.02 0.14 | 0.02 0.00 | -0.93 -0.93", "F1 | -1.13 0.77 -0.19 | 0.54 0.43 0.97 | 0.12 0.00 | -0.98 -0.98", "Al1 | -0.23 2.13 -0.77 | -0.01 -0.03 0.10 | 0.01 0.00 | 2.59 2.59", "Al2 | -2.74 0.65 -1.18 | 0.02 -0.13 0.10 | 0.02 0.00 | 2.59 2.46", "Al3 | 2.14 -2.41 -0.79 | -0.03 0.02 0.01 | 0.00 0.00 | 2.57 2.57", "Al4 | -0.72 -0.88 1.35 | -0.35 0.27 -0.72 | 0.26 0.00 | 2.10 1.28", "Al5 | 2.03 0.70 1.65 | 0.05 0.01 0.06 | 0.00 0.00 | 2.58 2.58", "Al6 | 2.13 0.68 -1.26 | 0.00 0.01 0.07 | 0.00 0.00 | 2.58 2.58", "O1 | -1.79 2.02 -2.05 | 0.02 -0.06 0.13 | 0.00 0.00 | -1.72 -1.74", "Al7 | -2.80 0.56 1.64 | -0.11 0.10 -0.07 | 0.21 0.00 | 2.44 2.54", "O2 | 0.34 0.48 2.44 | 0.22 0.07 0.20 | 0.03 0.00 | -1.72 -1.69", "O3 | 0.30 -2.07 2.44 | 0.08 -0.06 0.05 | 0.00 0.00 | -1.72 -1.70", "O4 | -3.47 -0.66 0.21 | -0.19 -0.12 -0.05 | 0.05 0.00 | -1.74 -1.74", "O5 | -1.93 -0.83 2.67 | 0.08 0.11 -0.35 | 0.11 0.00 | -1.79 -1.75", "Al8 | -0.39 -0.80 3.86 | 0.10 0.03 -0.24 | 0.01 0.00 | 2.59 2.59"]}, "curves_in_HSE06": {"columns": "x | Q in u½Å | the cell's energy in eV above its own minimum, of Cl_O–F_O(+1) | of Cl_O–F_O(0). Brackets mark a point that the curve leaves out, as one charge's electrons are changing their state there or before it, and a dash one that wasn't obtained.", "points": ["-0.36 | -2.89 | 2.645 | 4.310", "-0.28 | -2.25 | 1.439 | 3.083", "-0.20 | -1.58 | 0.634 | 2.256", "-0.12 | -0.97 | 0.214 | 1.815", "0.00 | 0.00 | 0.000 | 1.557", "0.10 | 0.80 | 0.103 | 1.599", "0.20 | 1.60 | 0.347 | 1.735", "0.30 | 2.39 | 0.635 | 1.843", "0.40 | 3.19 | 0.890 | 1.820", "0.50 | 3.99 | 1.072 | 1.622", "0.60 | 4.79 | 1.201 | 1.272", "0.70 | 5.59 | 1.336 | 0.843", "0.80 | 6.39 | 1.539 | 0.427", "0.90 | 7.18 | 1.876 | 0.119", "1.00 | 7.98 | 2.403 | 0.000", "1.11 | 8.87 | 3.268 | 0.171", "1.21 | 9.63 | 4.271 | 0.613", "1.31 | 10.44 | 5.605 | 1.405", "1.42 | 11.30 | 7.261 | 2.602"]}, "host_crystal": {"primitive_cell_Å": ["-4.7596 0.0000 0.0000", "2.3798 -4.1219 0.0000", "-2.3798 1.3740 4.3321"], "supercell_matrix": [[-2, -3, -1], [0, 2, -1], [3, 0, -1]], "nearest_image_Å": 12.7, "means_over_directions_in_r²SCAN": {"optical_permittivity": 3.1, "static_permittivity": 10.1, "mean_longitudinal_optical_phonon_meV": 108}, "masses_of_one_band_and_valley_in_HSE06": {"electron": {"density_of_states": 0.38, "harmonic_mean": 0.38}, "hole": {"density_of_states": 2.1, "harmonic_mean": 0.9}}}, "notes_on_the_results": {"notes_with_values_in_HSE06_unless_they_name_another_method": ["This Cl_O–F_O(+1) lies 0.12 eV above the lowest that was found at that charge, and so is metastable. The level between the two charges' lowest states is at 6.41 eV from the valence band's edge.", "Cl_O–F_O(+1) is never the lowest charge (a negative U), by at least 0.41 eV: +2 and 0 are equal at 6.81 eV from the valence band's edge.", "In Cl_O–F_O(0), F has left its site.", "In HSE06, DD-r²SCAN, HISS and r²SCAN a curve has a hump between the minima, so the straight line is a poor path, and its barriers, phonon energies and cross-sections may be far off."]}, "run_times": ["HSE06 relaxation and search for lower electronic states in our DFT code, 4 runs (190 atoms): 19 to 41 s each on one H100.", "HSE06 in our DFT code: both charges' relaxations, the points of both curves, and the searches for lower electronic states (190 atoms): 192 s on one H100.", "HSE06 relaxation of the perfect supercell, and band edges in the primitive cell, in our DFT code (190 atoms): 22 s on one H200.", "HSE06 electron–phonon couplings with the band edges in our DFT code (190 atoms): 105 s on one H100.", "DD-r²SCAN in our DFT code: both charges' relaxations, the points of both curves, and the searches for lower electronic states (190 atoms): 294 s on one H100.", "DD-r²SCAN relaxation of the perfect supercell, and band edges in the primitive cell, in our DFT code (190 atoms): 15 s on one H100.", "HISS in our DFT code: both charges' relaxations, the points of both curves, and the searches for lower electronic states (190 atoms): 260 s on one H100.", "HISS relaxation of the perfect supercell, and band edges in the primitive cell, in our DFT code (190 atoms): 28 s on one H200.", "r²SCAN in our DFT code: both charges' relaxations, the points of both curves, and the searches for lower electronic states (190 atoms): 1,125 s on 32 vCPUs (AMD EPYC 9755).", "r²SCAN relaxation of the perfect supercell, and band edges in the primitive cell, in our DFT code (190 atoms): 20 s on 32 vCPUs (Intel Xeon)."]}